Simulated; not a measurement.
{"formula": "Mg2Cd3Se5", "space_group": "I-4m2", "property": "Seebeck coefficient against doping and temperature", "of": {"carriers": "holes"}, "method": {"name": "Boltzmann equation at a constant relaxation time, on r²SCAN's bands with spin–orbit coupling and without rVV10", "program": "The DFT code and BoltzTraP2 26.3.1", "known_error": "In our only tests with gaps over 1 eV in r²SCAN, on three oxides and TiCoSb, whose gaps reach 2.2 eV, it fell short of all 14 measured coefficients, typically by a third. Our checks add no k-points between the lines that a note describes, so a value can occasionally be off by several times what they show, above all where many bands cross near an edge, as in a supercell."}, "notes": ["Each mass is that of one parabolic band with as many holes and the same conductivity or Seebeck coefficient.", "The values without an axis are for grains of all orientations side by side.", "While one sign of carrier conducts, the coefficient depends on how the relaxation time changes with energy, and not on its length. The second set of values has scattering in proportion to the density of states, which in doped crystals missed measurements by more, nearly always falling short, and sometimes had the wrong sign.", "Doping only moves the Fermi level in the static crystal's bands, which is crude at 10²¹ per cm³. Phonon drag and polarons are left out, and whether the crystal can be so doped or so heated isn't calculated.", "The remaining notes are on the crystal's structure and ground state.", "The gap in r²SCAN+rVV10 is typically 20 to 30% too narrow, by our tests."], "caution": "Some of these results are doubtful; see the notes after them.", "structure": {"cell": {"a": 4.272, "c": 30.034}, "sites": [["Mg", "4e", 0, 0, 0.4008], ["Cd", "2a", 0, 0, 0], ["Cd", "4e", 0, 0, 0.1984], ["Se", "2c", 0, 0.5, 0.25], ["Se", "4f", 0, 0.5, 0.0518], ["Se", "4f", 0, 0.5, 0.6466]], "relaxed_in": "r²SCAN+rVV10", "starting_structure": "a calculated one, made by putting other elements into a structure from the Materials Project or the Crystallography Open Database and relaxing it with the learned potential PET-OMat"}, "values": {"net_doping_per_cm3": [1e+18, 1e+19, 1e+20, 1e+21], "seebeck_coefficient_microvolt_per_K": {"300 K": [519, 327, 161, 52], "600 K": [638, 441, 251, 102], "900 K": [706, 508, 314, 148]}, "seebeck_coefficient_with_scattering_by_density_of_states_microvolt_per_K": {"300 K": [406, 218, 89, 16], "600 K": [544, 348, 171, 46], "900 K": [617, 419, 230, 77]}, "seebeck_coefficient_by_axis_microvolt_per_K": {"a": {"300 K": [524, 333, 171, 49], "600 K": [644, 447, 257, 100], "900 K": [709, 511, 316, 147]}, "c": {"300 K": [502, 307, 121, 74], "600 K": [604, 407, 220, 115], "900 K": [686, 488, 298, 150]}}, "conductivity_over_relaxation_time_1e18_per_ohm_m_s": {"300 K": [0.026, 0.25, 2.3, 17], "600 K": [0.021, 0.21, 2.0, 16], "900 K": [0.018, 0.18, 1.8, 16]}, "conductivity_over_relaxation_time_by_axis_1e18_per_ohm_m_s": {"a": {"300 K": [0.031, 0.3, 2.8, 23], "600 K": [0.026, 0.26, 2.5, 22], "900 K": [0.023, 0.23, 2.3, 20]}, "c": {"300 K": [0.016, 0.16, 1.3, 6.3], "600 K": [0.01, 0.1, 0.91, 6.3], "900 K": [0.0079, 0.079, 0.75, 6.1]}}, "undoped_seebeck_coefficient_microvolt_per_K": {"900 K": -768}, "undoped_seebeck_coefficient_with_scattering_by_density_of_states_microvolt_per_K": {"900 K": -963}, "undoped_seebeck_coefficient_by_axis_microvolt_per_K": {"a": {"900 K": -712}, "c": {"900 K": -901}}, "undoped_conductivity_over_relaxation_time_1e18_per_ohm_m_s": {"900 K": 0.00012}, "undoped_conductivity_over_relaxation_time_by_axis_1e18_per_ohm_m_s": {"a": {"900 K": 0.00012}, "c": {"900 K": 0.0001}}, "undoped_carriers_of_each_sign_per_cm3": {"900 K": 700000000000000.0}, "fermi_level_below_the_valence_band_top_eV": {"300 K": [-0.08, -0.02, 0.06, 0.22], "600 K": [-0.24, -0.12, 0.01, 0.2], "900 K": [-0.42, -0.25, -0.06, 0.18]}, "conductivity_mass_in_electron_masses": {"300 K": [1.1, 1.1, 1.2, 1.6], "600 K": [1.3, 1.4, 1.4, 1.7], "900 K": [1.5, 1.5, 1.6, 1.8]}, "seebeck_mass_in_electron_masses": {"300 K": [1.2, 1.3, 1.5, 1.7], "600 K": [1.5, 1.5, 1.6, 1.8], "900 K": [1.7, 1.7, 1.8, 2.0]}, "highest_power_factor_over_relaxation_time_1e10_W_per_m_K2_s": {"300 K": 6.1, "600 K": 17, "900 K": 34}, "doping_at_that_power_factor_per_cm3": {"300 K": 2e+20, "600 K": 7e+20, "900 K": 1e+21}, "seebeck_coefficient_at_that_power_factor_microvolt_per_K": {"300 K": 133, "600 K": 124, "900 K": 148}, "gap_of_these_bands_eV": 1.73}, "ground_state": {"method": "r²SCAN+rVV10", "program": "dft", "energy_above_hull_meV_per_atom": 12, "magnetic_order": "none"}, "notes_on_the_results": {"notes": ["The bands have a gap of 1.73 eV, against a gap of 1.84 eV without spin–orbit coupling.", "The sums count the calculated bands' states within 1.2 eV of the band edges, with BoltzTraP2's limit on the Fermi function's argument (fd._FD_XMAX) set to 60. For the second set, our script finds the mean squared velocity at each energy in bins of 0.005 meV, on up to eight randomly shifted k-meshes.", "BoltzTraP2 interpolated the bands from 308 k-points that symmetry leaves distinct, and misses further points near the edges by about 1 meV. The crystal's lattice planes lie up to 15.0 Å apart, so each k-point near a band edge was put on a line of 16 across the zone, at right angles to those planes. As a check, the sums were repeated with lines of half as many, and with a Fourier series that is smoother from one line to the next, each time with other random shifts. That changes the given tables of Seebeck coefficients and conductivities by 3% or less, with a coefficient's size taken as at least 86 μV/K and at most 500.", "The undoped values hang on the gap, and the coefficient above all on the assumption that electrons and holes have the same relaxation time. At 900 K they hold only for a perfect crystal, since a real one's defects can outnumber so few carriers. At 300 and 600 K so few carriers cross the gap that they aren't given.", "The highest power factor is sought among the dopings of 10¹⁷ to 10²¹ per cm³ that give the coefficient the carriers' own sign, and leave the Fermi level within 0.5 eV of the gap. At 900 K it is still rising at one of those limits."]}, "run_times": {"this_property": ["r²SCAN single point, 2 runs (10 atoms): 13 s (49 k-points) and 19 s (144 k-points) on 4 vCPUs (AMD EPYC).", "r²SCAN single point with band energies, 2 runs (10 atoms, 49 k-points): 12 s (bands at 3 k-points) and 20 s (bands at 33 k-points) on 4 vCPUs (AMD EPYC).", "r²SCAN+SOC single point with band energies, 4 runs (10 atoms, 49 k-points): from 21 s (bands at 22 k-points) to 4.3 min (bands at 223 k-points) on 16 vCPUs, summing to 5.6 min.", "r²SCAN+SOC single point with band energies (10 atoms, 49 k-points, bands at 3 k-points): 37 s on 4 vCPUs (AMD EPYC).", "BoltzTraP2, band interpolation and Boltzmann transport, 3 runs (10 atoms, 20 bands): from 37 s (308 irreducible k-points) to 40 s (176 irreducible k-points) on 4 vCPUs (Intel Xeon), summing to 1.9 min.", "Together these used 1.7 vCPU-hours."]}}